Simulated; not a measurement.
{"formula": "BaSi(PO4)2", "space_group": "C2/m", "property": "point defect", "of": {"defect": "Ba vacancy"}, "method": {"name": "HSE06 supercell at one k-point, with the atoms held where r²SCAN left them after a search in PBEsol, and corrected for its size", "program": "VASP 6.6.1, with our DFT code for the band gap and the permittivities, and pydefect 0.10.1 for the correction", "known_error": "This sort of defect wasn't checked systematically, but donors' levels deeper than 0.1 eV were 0.3 eV from measured ones on average, and anion vacancies' 0.5 eV; it binds localised holes less deeply than our study in r²SCAN, by up to 2 eV in the widest gaps."}, "notes": ["Charges from +2 to −2 were calculated, in a supercell of 96 atoms whose images lie 10.5 Å apart. There, at one mean-value k-point, away from Γ, VASP relaxed 32 defect structures with PBEsol, and then, with r²SCAN, the best at each charge that the defect held. A relaxation stops, often at its first step in the second functional, once it is predicted to gain under 4 meV more in the first or 8 meV in the second, and that gain is counted. One that runs out of steps may have up to 50 meV left. The size correction (after Kumagai and Oba) uses a static permittivity of 7.1 to 9.3 by axis.", "Each charge's spin was chosen at a k-point that splits degenerate levels, and in PBEsol unless another came close there, so a higher one may be the true one. Only the nearest neighbours are listed, so longer bonds may be left out.", "The remaining notes are on the crystal's structure and ground state.", "The gap in r²SCAN is typically 20 to 30% too narrow, by our tests."], "caution": "Some of these results are doubtful; see the notes after them.", "values": {"host_band_gap_eV": 7.39, "stable_charges": null, "transition_levels": [{"charges": "+2/-2", "above_valence_band_eV": null, "below_conduction_band_eV": null}]}, "structure": {"cell": {"a": 7.902, "b": 4.974, "c": 7.658, "beta": 94.73}, "sites": [["Ba", "2a", 0, 0, 0], ["Si", "2c", 0, 0, 0.5], ["P", "4i", 0.3658, 0, 0.6909], ["O", "4i", 0.2171, 0, 0.5524], ["O", "4i", 0.3203, 0, 0.8793], ["O", "8j", 0.0233, 0.2478, 0.3348]], "relaxed_in": "r²SCAN", "starting_structure": "a calculated one from the Open Quantum Materials Database"}, "ground_state": {"method": "r²SCAN", "program": "our DFT code", "energy_above_hull_meV_per_atom": 0, "magnetic_order": "none"}, "notes_on_the_results": {"notes": ["VASP then ran HSE06 on four of the defect's structures and on the perfect cell, with the atoms held. Those are the states that were stable in r²SCAN or might become so, and the hybrid hasn't tested any other charge. The valence-band top is the perfect cell's highest level, moved by r²SCAN's step from its k-point to the true top, and the gap of 7.4 eV is HSE06's by our DFT code.", "As the Fermi level rises through the gap, the defect's charge seems to go from +2 to −2. (+2/−2) isn't settled: at a charge of +1, a further electron may well be held like the one before it, but this method can't show by how much. Whatever that state's energy, the charges +2 and 0 cross 1.04 eV above the valence-band top and 6.36 eV below the conduction-band bottom. The charge of −2 may not be stable at all, since the state at a charge of +1 may lie lower.", "Counting from the valence-band top, the study from r²SCAN's energies, in the same gap, has (+2/−1) unsettled at 0.51 eV; (−1/−2) at 1.88 eV. That study's energy at a charge of −1 isn't plain r²SCAN's, whose self-interaction tends to spread a carrier. The trapped hole's energy is taken from its orbital, as calculated in the same structure without that carrier. Not all of that study's levels are settled.", "At a charge of −2, its 10 nearest O (at first 2.77 to 2.97 Å away) move by up to 0.2 Å outwards. At a charge of +2, with two unpaired electrons and 100% of the atoms' spin on two O, one O atom nearby moves 1.9 Å towards the site, and then has 1 O at 1.23 Å, while 3 other O atoms move 1.7 to 1.9 Å.", "At a charge of +2, HSE06 leaves a force of 1.9 eV/Å, net of any in the perfect cell, on an atom, so that state might gain up to some tenths of an eV by relaxing. With self-interaction taken out, the study in r²SCAN traps a hole 1.88 eV from the valence-band top, at a charge of −1. Methods can differ by half an eV or more on such a carrier, even on one structure.", "At a charge of +2 at least one starting structure didn't settle, or rearranged the whole cell, and is left out. At a charge of 0 or above, the vacancy's holes can bond the anions around it in many ways. So further starting structures brought those anions together, or moved one towards the empty site. The most promising new structures, if any, were also relaxed in r²SCAN, and count where it finds them clearly lower. A still lower one isn't ruled out.", "These further numbers aren't settled. By HSE06's own states, at +2, 0, −1 and −2, (+2/−2) lies 0.91 eV above the valence-band top.", "HSE06 often makes so wide a gap too narrow, by a few tenths of an eV or, in the widest, by over 2 eV, so levels may lie further from one edge or both than is given, and one just inside the true gap may be missed."]}, "run_times": {"this_property": ["Our DFT code, r²SCAN single point (12 atoms, 64 k-points): 7 s on 4 vCPUs (AMD EPYC).", "Our DFT code, HSE06 single point with band energies (12 atoms, 36 k-points, bands at 2 k-points): 30 s on 16 vCPUs (AMD EPYC).", "Our DFT code, r²SCAN single point with band energies (12 atoms, 147 k-points, bands at 4 k-points): 12 s on 4 vCPUs (AMD EPYC).", "Our DFT code, r²SCAN DFPT Γ-point phonons, permittivity and Born charges with their ground state (12 atoms, 64 k-points, further k-points of its own for the field's response): 18 s on 16 vCPUs (AMD EPYC).", "pydefect, finite-size charge corrections, 34 runs: 2 to 4 s each on 4 vCPUs, summing to 87 s.", "Its runs, timed or not, include those on the perfect crystal, and the semilocal search for the defect's structures."]}}